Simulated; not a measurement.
{"material": "amorphous Ge₅₄Si₂₆Ti₂₀ oxide", "nominal_atomic_percent": {"Ge": 18.0, "O": 66.67, "Si": 8.67, "Ti": 6.67}, "how_its_cells_were_made": "The learned potential PET-MAD-S 1.6 cooled 6 melts of about 100 atoms (starting temperature 3500 to 4200 K) at 78 to 92 K/ps, with its pressure corrected to DFT's, to 45% of their starting temperature, and then to 300 K in a few ps. VASP, in r²SCAN+rVV10 without spin, then relaxed each glass's atoms and volume at 0 K. Springs kept the hot anions from pairing. So fast a quench leaves more disorder than a real glass has, and the composition may really crystallise or unmix.", "cell": "Number 2 of 6. One cell's values scatter about the glass's.", "atoms_in_the_cell": {"Ge": 18, "O": 66, "Si": 9, "Ti": 6}, "structure": {"method": "A learned potential's quench, last relaxed in r²SCAN+rVV10 by our DFT code.", "cubic_cell_side_angstrom": 11.615, "positions_angstrom": {"Ge": [[4.99, 2.56, 9.82], [10.82, 0.27, 11.39], [10.5, 5.94, 6.5], [0.8, 8.44, 5.87], [3.33, 7.27, 10.09], [6.35, 4.11, 3.26], [5.65, 4.78, 0.38], [4.97, 5.21, 8.49], [1.32, 4.06, 1.85], [6.14, 7.81, 4.12], [11.21, 9.51, 9.39], [1.62, 1.71, 3.69], [3.54, 11.13, 2.85], [1.2, 4.95, 10.97], [6.99, 9.38, 6.36], [9.28, 2.13, 9.21], [4.6, 1.8, 4.66], [3.75, 5.75, 2.53]], "O": [[8.62, 6.17, 9.84], [0.75, 0.95, 4.97], [4.65, 7.59, 4.98], [6.21, 3.64, 1.6], [1.05, 9.63, 1.8], [10.23, 6.98, 0.16], [4.83, 0.37, 3.65], [1.35, 3.73, 9.45], [11.09, 5.23, 9.91], [8.65, 9.32, 6.83], [4.13, 10.29, 1.47], [5.85, 8.42, 7.23], [2.45, 4.7, 3.02], [6.61, 6.23, 0.42], [6.91, 11.11, 6.87], [3.71, 2.01, 10.85], [5.98, 3.77, 10.62], [8.52, 1.05, 8.13], [10.21, 8.94, 2.01], [0.14, 4.9, 7.23], [1.29, 9.57, 9.1], [8.36, 3.61, 9.33], [4.12, 6.01, 7.23], [0.78, 7.95, 4.18], [3.23, 8.23, 11.54], [5.78, 1.21, 9.11], [5.96, 7.88, 2.39], [3.15, 7.34, 2.51], [7.99, 4.5, 3.62], [2.38, 8.14, 6.45], [2.25, 0.64, 2.45], [4.8, 1.49, 6.34], [2.89, 9.9, 3.91], [0.57, 2.82, 2.81], [6.68, 5.3, 8.17], [1.9, 3.52, 0.24], [10.79, 2.77, 8.55], [5.94, 2.85, 4.36], [4.12, 10.69, 7.58], [0.48, 5.36, 0.98], [4.04, 5.27, 0.85], [9.99, 5.68, 4.86], [10.39, 10.64, 8.36], [11.13, 7.55, 6.66], [1.84, 6.34, 10.16], [9.18, 6.59, 2.54], [4.62, 6.06, 10.0], [6.69, 9.4, 4.64], [3.91, 10.52, 10.48], [2.32, 0.62, 8.96], [10.64, 7.85, 9.34], [7.54, 6.85, 4.64], [0.72, 1.09, 11.11], [5.72, 8.82, 11.57], [10.8, 10.19, 10.95], [8.08, 8.29, 0.81], [10.7, 11.59, 1.48], [10.01, 0.12, 5.82], [5.21, 5.45, 3.48], [3.6, 8.37, 8.77], [9.16, 5.4, 7.45], [11.13, 10.57, 3.74], [0.5, 10.15, 6.1], [3.01, 2.48, 4.45], [4.33, 3.58, 8.53], [9.58, 1.36, 10.77]], "Si": [[8.68, 5.94, 3.93], [8.17, 5.09, 8.7], [11.59, 4.14, 8.64], [11.18, 10.2, 2.18], [10.11, 6.63, 10.23], [11.4, 11.26, 5.15], [4.25, 9.5, 0.08], [9.45, 7.69, 1.4], [6.56, 7.79, 0.89]], "Ti": [[5.41, 0.33, 7.54], [2.95, 10.37, 8.96], [2.02, 1.87, 10.15], [1.97, 8.61, 3.02], [9.08, 11.12, 7.23], [4.14, 7.76, 6.77]]}}, "density": {"method": "The volume that VASP's r²SCAN+rVV10 gave after the learned potential's quench.", "known_error": "It was 4% from the measured density (root mean square) in 45 oxide glasses and dense films.", "g_per_cm3": 3.08}, "thermal_conductivity": {"method": "Calculated by the harmonic theory of Allen and Feldman, in r²SCAN+rVV10 without spin, by our plane-wave PAW DFT code. That relaxed the cell's atoms again at its volume, to 0.003 eV/Å, and found its force constants by perturbation theory, at 500 eV and Γ. They were interpolated to 4×4×4 wavevectors, with the long-ranged forces of the Born charges. A mode's diffusivity sums its couplings to the others by the heat flux, and we gave that sum's delta function a Gaussian's standard deviation of 1.2 meV, which is four spacings of the lower half of the modes. The modes have Bose–Einstein statistics, and the structure is frozen at every temperature. Anharmonicity, the long free paths of sound waves, any electrons' heat and a film's interfaces are left out.", "known_error": "It usually reads low, and it failed its check on films. For about 55 bulk oxide glasses at room temperature, it gave a median 0.8 of the measured value, and 0.65 to 1.1 for eight in ten. About a quarter of those were measured as diffusivities, which we multiplied by our own heat capacities. For 19 oxide and nitride films the median was 0.8 too, but that range was 0.5 to 1.6, and it predicted the changes between one laboratory's films no better than assuming none. In–Zn and In–Ga–Zn oxides read 0.45 to 0.75, and no oxide of Hf or Zr could be checked. Other temperatures are nearly unchecked, and the cold values can be much lower still, as Si₃N₄'s was at 100 K.", "cautions": ["Some of these results are doubtful; see the notes after them."], "at_300_k_w_per_m_k": 0.668, "along_x_y_and_z_at_300_k_w_per_m_k": [0.626, 0.741, 0.636], "by_temperature_w_per_m_k": {"100 K": 0.405, "150 K": 0.518, "200 K": 0.587, "250 K": 0.634, "300 K": 0.668, "400 K": 0.714, "500 K": 0.742, "600 K": 0.759}, "notes_on_the_results": {"cautions": ["In this cell, some interpolated modes away from Γ are imaginary, and are left out."]}}, "dielectric_response": {"method": "Perturbation theory in r²SCAN+rVV10 by our DFT code, on a shifted 2×2×2 mesh, with the ions' part from the harmonic modes at Γ. One soft mode can dominate that part in a cell.", "known_error": "These weren't themselves checked against measurements. In 356 oxide cells both constants were a median 2% above those of a method in VASP, whose static constant erred by about 25% against measured oxides. That one was 1.6 to 1.8 times too high for five of nine films with much La or Zr, and only 0.4 to 0.6 of the four highest measured constants, those of Nb₂O₅, SrTa₂O₆, LaLuO₃ and a bismuth borate.", "electronic_dielectric_constant": 2.65, "static_dielectric_constant": 6.27, "mean_born_charges_e": {"Ge": 3.36, "O": -1.76, "Si": 3.46, "Ti": 4.06}}, "run_times": ["r²SCAN+rVV10 relaxation, perturbation theory with a field and Allen–Feldman sums in our DFT code (99 atoms): 636 s on 16 vCPUs (AMD EPYC)."]}